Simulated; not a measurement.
{"title": "Diffusion of Ag through WSi₂, by Si vacancies", "series": ["Ag in silicides, on a non-metal's site", "Guests in WSi₂, on the Si site"], "method": "Plane-wave PAW DFT in our DFT code, in a neutral periodic cell of the ideal crystal, of fixed size, at 0 K, with no zero-point energy or spin–orbit coupling. The learned potential PET-OMat-S 1.0 proposed starting structures, and gives none of the values. r²SCAN relaxed them with quicker settings: a 2×2×2 k-mesh, a smearing of 0.2 eV, coarser grids, larger cores for a host's late metals, and plane waves that fade out around 390 eV. r²SCAN's energies are single points at those structures, on a 5×5×5 mesh (interpolated from a coarser one) with that cutoff at 450 eV and a search for lower electronic and magnetic states, and are extrapolated from a smearing of 0.1 eV to none. PBEsol, RPBE and optB86b-vdW gave single points on the coarse mesh, with spin only where r²SCAN has moments and with those structures stretched to each one's own lattice, and take r²SCAN's correction for the mesh.", "search": "The potential found 13 forms and tried 44 paths between them. r²SCAN then made 10 relaxations, screened the saddles that could matter by single points, and made 5 climbing-image elastic bands, from bent starts. No saddle's vibrations were calculated. The search allows one vacancy, within 4.7 Å of the guest, and at most one host atom on a wrong site, so it leaves out clusters of vacancies. This is diffusion through the perfect lattice, while in a real film grain boundaries are often much faster.", "definitions": "The migration barrier is the highest saddle of the lowest path found on which the guest can travel without end, over the defect's lowest form. The pair has to travel as a whole, so the vacancy must also get round the guest, or leave it and come back. A binding energy is positive where the two attract. The activation energies are the highest saddle over the lone guest on its site, with and without the cost of making the vacancy, and hold at low temperature while few guests are paired. But where a vacancy costs less than the binding energy, most guests on these sites are paired in equilibrium, so the one with equilibrium vacancies counts from the pair, and equals the migration barrier. Clusters aren't allowed for. A guest that prefers another sort of site has to pay that difference too. A removed host atom goes to a reservoir at either of two limits. Each is where the host meets that pure element (body-centred cubic W; diamond-cubic Si) or, if that comes first, where the other element's vacancies cost nothing. Each method has its own limits, which are named as in r²SCAN. These are outer bounds, which ignore antisites, the host's other compounds and any that the guest would form. A relaxation volume is by how much the defect would swell the crystal at a fixed shape (which the bulk modulus also assumes), and directions are on the conventional cell's three axes.", "known_errors": "Against measurements, the main method's activation energies with equilibrium vacancies, taken at a pure element's chemical potential or midway between the two and not at these records' narrower limits, were 51% off on average (2.25 eV, and at worst 101% too high, for Mo in MoSi₂) for 10 cases in TiC, ZrC, NbC, NiAl, MoSi₂, TiSi₂, CoSi₂ and TiN, and 9 were too high. That misses our mark for the values. The other functionals erred alike. The cell's size and the search's limits explain a part. The rest, which wasn't tested, is probably that real samples are off stoichiometry, and diffuse by clusters of defects or along boundaries. So diffusion in a real film may be many decades faster. The barrier wasn't checked apart from the other terms. In tests, a final mesh 1.6 times as dense moved 9 barriers by 0.01 eV on average (0.4% of their size, and 0.03 eV at most), and 21 vacancies' formation energies by 0.03 eV on average (1.4% of their size, and 0.13 eV at most). Cells of twice the size moved 14 barriers by 0.09 eV on average (3.0% of their size, and 0.39 eV at most), and 12 vacancies' formation energies by 0.07 eV on average (2.3% of their size, and 0.29 eV at most). VASP in our DFT code's place moved 7 barriers by 0.01 eV on average (0.3% of their size, and 0.02 eV at most), and 4 vacancies' formation energies by 0.01 eV on average (0.3% of their size, and 0.02 eV at most). The search can miss a lower path or form. Of 53 routes that a test searched again, twice as hard and with other potentials, 4 ended with a saddle or a resting form over 0.1 eV lower, and 2 with one that much higher, by up to 23% of the barrier. Binding energies are less sure in proportion. The denser mesh moved 7 of them by 0.03 eV on average (9% of their size, and 0.06 eV at most), and the larger cells moved 10 by 0.04 eV (10%, and 0.14 eV at most).", "doubts": ["Some of these results are doubtful; see the notes after them."], "host": {"name": "WSi₂", "structure": "tetragonal MoSi₂ type", "space_group": "I4/mmm (139)", "r²SCAN lattice constants, Å": [3.212, 3.212, 7.804], "r²SCAN bulk modulus, GPa": 234, "supercell": "192 sites, at least 15.03 Å from their images", "formation energy, eV per atom": {"r²SCAN": -0.31, "PBEsol": -0.45, "RPBE": -0.3, "optB86b-vdW": -0.31}, "r²SCAN mean Bader charges, e": {"W": 0.09, "Si": -0.05}, "r²SCAN chemical potentials, in eV from the pure elements'": {"W-rich": {"W": 0.0, "Si": -0.47}, "Si-rich": {"W": -0.93, "Si": 0.0}}}, "values": {"migration barrier, eV": {"r²SCAN": 0.67, "PBEsol": 0.62, "RPBE": 0.61, "optB86b-vdW": 0.57}, "vacancy's formation energy, eV": {"against pure Si": {"PBEsol": 2.3, "RPBE": 1.8, "optB86b-vdW": 1.94}, "W-rich": {"PBEsol": 1.63, "RPBE": 1.35, "optB86b-vdW": 1.48}, "Si-rich": {"PBEsol": 2.3, "RPBE": 1.8, "optB86b-vdW": 1.94}}, "activation energy with equilibrium vacancies, eV": {"W-rich": {"r²SCAN": 2.6, "PBEsol": 2.52, "RPBE": 2.19, "optB86b-vdW": 2.32}, "Si-rich": {"r²SCAN": 3.07, "PBEsol": 3.19, "RPBE": 2.64, "optB86b-vdW": 2.78}}, "binding energy of the lowest pair, eV": {"r²SCAN": -0.37, "PBEsol": -0.27, "RPBE": -0.23, "optB86b-vdW": -0.27}, "activation energy at a fixed concentration of vacancies, eV": {"r²SCAN": 1.05, "PBEsol": 0.89, "RPBE": 0.84, "optB86b-vdW": 0.84}, "r²SCAN binding energy of a pair 4.54 Å apart, partly with the quicker settings, eV": -0.52, "the path's highest hop that moves the guest": {"in which": "the guest moves 2.22 Å", "its top over the lowest pair, eV": {"r²SCAN": 0.37, "PBEsol": 0.42, "RPBE": 0.38, "optB86b-vdW": 0.4}}, "directions": "That barrier is for travel within the (0 0 1) plane or any equivalent. A vacancy that goes further than 4.7 Å from the guest wasn't tried, and might open more directions at that barrier.", "migration barrier in all three dimensions (an upper bound), eV": {"r²SCAN": 1.72, "PBEsol": 1.77, "RPBE": 1.61, "optB86b-vdW": 1.58}}, "rates": {"about": "Each is log₁₀ of a rate in s⁻¹, as ν exp(−E/kT) with that functional's energy. ν is 4.7 THz, the frequency in a sine-shaped well of the limiting hop's r²SCAN height, length and mass. That leaves out the entropy and the number of equivalent hops, which can add two or more decades, and an error of 0.1 eV is 0.75 decades at 400 °C.", "one pair's passages over the highest saddle": {"100 °C": {"r²SCAN": 3.6, "PBEsol": 4.3, "RPBE": 4.4, "optB86b-vdW": 5.0}, "400 °C": {"r²SCAN": 7.6, "PBEsol": 8.1, "RPBE": 8.1, "optB86b-vdW": 8.4}, "800 °C": {"r²SCAN": 9.5, "PBEsol": 9.8, "RPBE": 9.8, "optB86b-vdW": 10.0}}}, "the lowest form, in r²SCAN": {"form": "The guest is on a site of Si, 0.2 Å from its centre. Empty site: Si (2.4 Å from the guest).", "guest's nearest atoms' distances, Å": {"Si": [2.52, 2.52, 2.65, 2.67, 2.95, 2.95], "W": [2.68, 2.69, 2.77, 2.77, 2.89]}, "guest's Bader charge, e": -0.32, "guest's Bader volume, Å³": 15.2, "guest's moment, μB": 0.0, "relaxation volume, Å³": 4.9, "atoms around the guest (x y z from it, Å)": "Si 1.46 1.65 -1.23; Si -1.65 -1.46 -1.23; Si -0.11 0.11 2.65; Si -1.69 1.69 -1.21; W -0.18 0.18 -2.67; W 1.55 -1.55 1.55; W 1.54 1.79 1.45; W -1.79 -1.54 1.45; W -1.77 1.77 1.44; Si 2.95 0.01 0.08; Si -0.01 -2.95 0.08; Si -0.11 3.28 0.11; Si -3.28 0.11 0.11"}, "the highest saddle, in r²SCAN": {"on a hop in which": "an atom of Si moves 2.28 Å", "that atom's nearest atoms' distances, Å": {"W": [2.37, 2.42], "Ag": [2.47], "Si": [2.59, 2.61, 2.69]}, "guest's nearest atoms' distances, Å": {"Si": [2.47, 2.55, 2.58, 2.6, 2.6, 3.11, 3.19, 3.2], "W": [2.7, 2.75, 2.75, 2.76, 2.77]}, "guest's Bader charge, e": -0.47, "guest's Bader volume, Å³": 14.7, "guest's moment, μB": 0.0, "relaxation volume, Å³": 6.8}, "path": {"about": "Energies here are r²SCAN's with the quicker settings, over form A, which is the lowest with the final ones. These hops can be repeated without end, and each round advances the guest by 1.61 Å along [1 0 0] on average.", "forms": {"A": {"energy, eV": 0.0, "form": "The guest is on a site of Si, 0.2 Å from its centre. Empty site: Si (2.4 Å from the guest)."}, "B": {"energy, eV": 0.38, "form": "The guest is on a site of Si, 0.08 Å from its centre. Empty site: Si (3.1 Å from the guest)."}}, "hops": [{"from": "A", "to": "B", "in which": "an atom of Si moves 2.28 Å", "top, eV": 0.67}, {"from": "B", "to": "A", "in which": "an atom of Si moves 2.28 Å", "top, eV": 0.67}, {"from": "A", "to": "A", "in which": "the guest moves 2.22 Å", "top, eV": 0.44}]}, "notes_on_the_results": {"doubts": ["In r²SCAN the guest and a vacancy on the Si sites still repel by 0.52 eV when 4.54 Å apart. If that comes from the cell's size, that site's solution, binding and activation energies are off by up to as much."]}, "run_times": ["r²SCAN relaxation of the perfect supercell, in our DFT code (192 atoms): 130 s on 16 vCPUs (AMD EPYC).", "r²SCAN single points at the full cutoff, on the fine mesh with a search for lower electronic states, and on the coarse mesh, in our DFT code, 8 runs (191 to 192 atoms): 734 to 1,720 s each on 32 vCPUs (AMD EPYC, Intel Xeon).", "single points in PBEsol, RPBE, optB86b-vdW, in our DFT code, 4 runs (191 to 192 atoms): 272 to 2,125 s each on 8 vCPUs (AMD EPYC).", "relaxations of a reference crystal or molecule in each functional, in our DFT code, 8 runs (1 to 8 atoms): 5 to 49 s each on 8 vCPUs (AMD EPYC, Intel Xeon).", "a search for forms and paths with the learned potential PET-OMat-S 1.0, which only proposes structures (191 atoms): 720 s on 8 vCPUs (AMD EPYC).", "a stretch of the search for the lowest path, which is many r²SCAN relaxations and elastic bands, in our DFT code, 2 runs (191 atoms): 1,390 to 3,171 s each on 16 vCPUs (Intel Xeon).", "a search for single sites' forms with the learned potential PET-OMat-S 1.0, which only proposes structures, 2 runs (191 to 192 atoms): 77 to 248 s each on 4 vCPUs (AMD EPYC, Intel Xeon).", "r²SCAN relaxations of one site, in our DFT code, 2 runs (191 to 192 atoms): 141 to 175 s each on 8 vCPUs (AMD EPYC)."]}